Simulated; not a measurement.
{"formula": "Cs2Li2SiO4", "space_group": "P-1", "property": "Bader charges", "method": {"name": "r²SCAN, with Bader's analysis of the density", "program": "our DFT code", "known_error": "In our tests on over 100 crystals, our DFT code's and VASP's mean charges of an element differed by 0.01 e in the median, and by about 0.3 e at most, in perchlorates, where our DFT code's match a calculation with all the electrons."}, "notes": ["Sites are numbered by element in the order of the structure's list, and are given only where an element's atoms differ by 0.05 e or more.", "A Bader charge is not an oxidation state: in a salt it's usually smaller, and in an alloy it also counts how the atoms share the space.", "Our own script averages the atoms' charges, and gives any maximum of the density on a bond between two like atoms of a non-metal or metalloid to those atoms.", "The remaining notes are on the crystal's structure and ground state.", "The gap in r²SCAN is typically 20 to 30% too narrow, by our tests."], "values": {"mean_charges_e": {"Cs": 0.83, "Li": 0.89, "Si": 3.28, "O": -1.68}, "charges_of_unlike_sites_e": {"O1": -1.69, "O2": -1.64, "O3": -1.7, "O4": -1.68}, "mean_basin_volumes_Å3": {"Cs": 32.1, "Li": 3.0, "Si": 2.9, "O": 17.6}}, "structure": {"cell": {"a": 5.551, "b": 5.749, "c": 9.307, "alpha": 84.06, "beta": 76.61, "gamma": 87.33}, "sites": [["Cs", "2i", 0.0173, 0.152, 0.2862], ["Cs", "2i", 0.2876, 0.7329, 0.0168], ["Li", "2i", 0.1979, 0.5891, 0.421], ["Li", "2i", 0.4346, 0.1866, 0.4396], ["Si", "2i", 0.359, 0.3164, 0.7024], ["O", "2i", 0.149, 0.3589, 0.5994], ["O", "2i", 0.237, 0.2057, 0.8694], ["O", "2i", 0.4241, 0.8595, 0.3896], ["O", "2i", 0.4952, 0.4422, 0.2939]], "relaxed_in": "r²SCAN", "starting_structure": "a calculated one from the Materials Project"}, "ground_state": {"method": "r²SCAN", "program": "our DFT code", "energy_above_hull_meV_per_atom": 0, "magnetic_order": "none"}, "run_times": {"this_property": ["Our DFT code, r²SCAN single point with Bader charges (18 atoms, 160 k-points): 14 s on 16 vCPUs (AMD EPYC)."]}}